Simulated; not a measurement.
{"formula": "ZnV2O6", "space_group": "C2/m", "property": "effective masses", "method": {"name": "r²SCAN without spin–orbit coupling or phonons, as the bare bands' conductivity masses, averaged over each edge's carriers at 300 K", "program": "The DFT code and BoltzTraP2 26.3.1"}, "notes": ["A carrier's mass is the harmonic mean over directions.", "The distance to the next band is the least at one k-point, among the states within 0.1 eV of the edge.", "Coordinates of k are in the reciprocal axes of the conventional cell.", "The remaining notes are on the crystal's structure and ground state.", "A measured crystal that otherwise matches it is reported with a distortion to a lower symmetry, which the calculated one lacks.", "In our tests on thirteen oxides of pentavalent V, the gap in r²SCAN was from 13% narrower than the measured one to 30% wider, and more often wider."], "caution": "Some of these results are doubtful; see the notes after them.", "structure": {"cell": {"a": 9.264, "b": 3.478, "c": 6.633, "beta": 110.33}, "sites": [["Zn", "2a", 0, 0, 0], ["V", "4i", 0.1959, 0, 0.6607], ["O", "4i", 0.0379, 0, 0.7276], ["O", "4i", 0.3058, 0, 0.4324], ["O", "4i", 0.3458, 0, 0.8887]], "relaxed_in": "r²SCAN", "starting_structure": "a calculated one from the Alexandria database"}, "values": {"electron_mass_mₑ": 3.8, "electron_masses_by_direction_mₑ": {"along b": 2.0, "at 9° from a": 5.2, "at 9° from the normal to the ab plane": 13}, "electron_density_of_states_mass_mₑ": 11, "effective_density_of_conduction_states_at_300_K_per_cm3": 8.8e+20, "conduction_bottom_at": "near k = (0.53, 0.38, −0.52)", "distance_to_the_next_conduction_band_eV": 0.02, "hole_mass_mₑ": 1.5, "hole_masses_by_direction_mₑ": {"at 6° from a": 0.98, "at 6° from the normal to the ab plane": 1.4, "along b": 3.8}, "hole_density_of_states_mass_mₑ": 2.8, "effective_density_of_valence_states_at_300_K_per_cm3": 1.2e+20, "valence_top_at": "zone-boundary point k = (0.5, 0.5, −0.5)", "distance_to_the_next_valence_band_eV": 0.54}, "ground_state": {"method": "r²SCAN", "program": "dft", "energy_above_hull_meV_per_atom": 4, "magnetic_order": "none"}, "notes_on_the_results": {"on_the_method": {"known_error": "We have no test on bands as narrow as its electrons', whose masses depend strongly on the functional, and whose real carriers often hop as small polarons, while in our tests the holes' masses of nine semiconductors were 13% off HSE06's."}}, "run_times": {"this_property": ["r²SCAN single point with band energies, 2 runs (9 atoms, 108 k-points): 6 s (bands at 1 k-point) and 11 s (bands at 164 k-points) on 4 vCPUs (AMD EPYC).", "r²SCAN single point with band energies, 4 runs (9 atoms, 108 k-points): from 6 s (bands at 267 k-points) to 9 s (bands at 320 k-points) on 16 vCPUs (AMD EPYC), summing to 29 s.", "BoltzTraP2, band interpolation and Boltzmann transport (9 atoms, 4 bands, 683 irreducible k-points): 24 s on 4 vCPUs (Intel Xeon).", "Together these used 10 vCPU-minutes."]}}